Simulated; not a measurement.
{"formula": "K2VCl6", "space_group": "Pnnm", "property": "band gap", "method": {"name": "HSE06, without phonons or spin–orbit coupling", "program": "dft", "known_error": "In our tests on 44 magnetic insulators of 3d metals, HSE06 missed the measured gap, mostly an edge of absorption, by 0.7 eV on average, and was usually too wide."}, "notes": ["HSE06 can hold up moments and open a false gap in a compound that is really a metal, as many with one d electron or a mixed valence are.", "The remaining notes are on the crystal's structure and ground state.", "The crystal's structure is within 0.1 Å of space group P4/mnc.", "r²SCAN+U+rVV10 can choose the wrong magnetic order, or give one to a crystal that really has none.", "A U can give moments to a compound with one d electron that really has none, as it does the metal SrVO₃, and VO₂, whose ions really pair.", "With a U, an order of the d orbitals can distort a crystal far more than it really does."], "caution": "The crystal's structure or ground state is in some doubt; see the notes after the results.", "structure": {"cell": {"a": 6.657, "b": 6.703, "c": 10.026}, "sites": [["K", "4e", 0, 0, 0.2496], ["V", "2c", 0, 0.5, 0], ["Cl", "4f", 0, 0.5, 0.2336], ["Cl", "4g", 0.2099, 0.2271, 0], ["Cl", "4g", 0.2727, 0.7108, 0]], "relaxed_in": "r²SCAN+U+rVV10 (U = 1 eV on V)", "starting_structure": "a guess, made by putting other elements into another crystal's structure, and relaxing or resizing it with learned potentials"}, "values": {"band_gap_eV": 2.33, "gap_type": "direct", "valence_top_at": "Γ", "conduction_bottom_at": "Γ", "least_direct_gap_eV": 2.33, "sizes_of_the_largest_moments_within_atomic_spheres_μB": {"V": 0.94}}, "ground_state": {"method": "r²SCAN+U+rVV10", "program": "dft", "energy_above_hull_meV_per_atom": 0, "band_gap_eV": 0.94, "magnetic_order": "ferromagnetic", "kind_of_order_is_decided_in_this_method": false}, "notes_on_the_results": {"notes": ["Both edges belong to the majority spin.", "The remaining notes are on the crystal's structure and ground state.", "The crystal's relaxation began in space group P4/mnc with 18 atoms in the primitive cell, and didn't keep that symmetry.", "The magnetic order is undecided, since the lowest states are too close to rank with confidence.", "The gap depends on the order: in r²SCAN+U+rVV10 and on the same k-points, another state, with opposed spins and no net moment, has a gap that is 0.27 eV wider."]}, "run_times": {"this_property": ["HSE06 single point with band energies (18 atoms, 18 k-points, bands at 7 k-points, spin-polarised): 1.9 min on 16 vCPUs (Intel Xeon)."]}}